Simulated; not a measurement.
{"formula": "CuAuSe4", "space_group": "P2_1/m", "property": "point defect", "of": {"defect": "As on Se's site", "site": ["Se", "2e", 0.5676, 0.25, 0.632]}, "method": {"name": "r²SCAN supercell at one k-point, searched from several starting structures in PBEsol, corrected for its size, and set against HSE06's band edges", "program": "VASP 6.6.1, with our DFT code for the band edges and the permittivity, and pydefect 0.10.1 for the correction", "known_error": "Twenty-four acceptors' levels were 0.26 eV from measured ones on average, and mostly too deep; formation energies were 0.5 eV off for Schottky and Frenkel pairs, nearly all in halides, and a like calculation of neutral oxygen vacancies was 0.8 eV off."}, "notes": ["Only the nearest neighbours are listed, so longer bonds may be left out.", "The remaining notes are on the crystal's structure and ground state.", "r²SCAN puts Cu's and Ag's filled d levels too high, so such a compound's gap is typically 0.6 to 1.1 eV too narrow, and can close."], "caution": "Some of these results are doubtful; see the notes after them.", "values": {"host_band_gap_eV": 0.48, "stable_charges": [0, -1], "transition_levels": [{"charges": "0/-1", "above_valence_band_eV": 0.13, "below_conduction_band_eV": 0.35}], "formation_energy_with_fermi_level_at_valence_band_top_eV": {"0": 1.03, "-1": 1.16}, "formation_energy_with_fermi_level_in_mid_gap_eV": 0.92, "growth_for_these_energies": {"favours_the_defect": "most", "chemical_potentials_from_elements_at_0_K_eV": {"As": -0.33, "Se": -0.01}, "in_equilibrium_with": ["solid AuSe from the Materials Project", "solid CuSe from our own calculations", "solid As₂Se₃ from the Materials Project"]}, "unpaired_electrons": {"0": 1, "-1": 0}}, "structure": {"cell": {"a": 4.488, "b": 7.453, "c": 8.124, "beta": 93.62}, "sites": [["Cu", "2e", 0.4605, 0.25, 0.3385], ["Au", "2a", 0, 0, 0], ["Se", "2e", 0.5676, 0.25, 0.632], ["Se", "2e", 0.6541, 0.25, 0.0675], ["Se", "4f", 0.1038, 0.4995, 0.3054]], "relaxed_in": "r²SCAN", "starting_structure": "a measured one from the Crystallography Open Database"}, "ground_state": {"method": "r²SCAN", "program": "our DFT code", "energy_above_hull_meV_per_atom": 0, "magnetic_order": "none"}, "notes_on_the_results": {"notes": ["Charges from +1 to −1 were calculated, in a supercell of 48 atoms whose images lie 11.0 Å apart. There, at one mean-value k-point, away from Γ, VASP relaxed eleven defect structures with PBEsol, and then, with r²SCAN, the best at each charge that the defect held. A relaxation stops, often at its first step in the second functional, once it is predicted to gain under 4 meV more in the first or 8 meV in the second, and that gain is counted. One that runs out of steps may have up to 50 meV left. The size correction (after Kumagai and Oba) uses a static permittivity of 12 to 22 by axis. Of three sites it is on the one that is lowest at a charge of −1, by 0.06 and 0.22 eV in PBEsol. Its other charges were started only there, and on another site its levels may differ.", "Aligned by the mean electrostatic potential, HSE06's valence-band top lies 0.36 eV below r²SCAN's, and its conduction-band bottom 0.02 eV above r²SCAN's, whose gap is 0.10 eV with the supercell's settings. These values leave out spin–orbit coupling, which widens the ground state's gap by 0.02 eV. Unless it is said below, a deep level stays put while those edges move, so its depth changes by that edge's shift.", "At a charge of 0 the hole has a wide orbital made of the band's own states, so that hole's energy is counted from the valence-band top, and moves with it from r²SCAN to HSE06.", "At a charge of −1, it has 1 Cu at 2.41 Å and 2 Se at 2.41 Å, where Se had 1 Cu at 2.40 Å and 2 Se at 2.41 Å. At a charge of 0, with one unpaired electron and 35% of the atoms' spin on one As and one Cu, it has 2 Se at 2.41 Å and 1 Cu at 2.43 Å, where Se had 1 Cu at 2.40 Å and 2 Se at 2.41 Å.", "With the Fermi level at the valence-band top, the formation energy is 1.15 eV at a charge of +1. By these runs that charge is never stable, and in a larger cell the defect may not keep it."]}, "run_times": {"this_property": ["Our DFT code, r²SCAN single point (12 atoms, 45 k-points): 13 s on 4 vCPUs (Intel Xeon).", "Our DFT code, HSE06 single point with band energies (12 atoms, 54 k-points, bands at 8 k-points): 5.4 min on 16 vCPUs (Intel Xeon).", "Our DFT code, HSE06 single point (12 atoms, 54 k-points): 2.1 min on 16 vCPUs (Intel Xeon).", "Our DFT code, r²SCAN single point with band energies (12 atoms, 72 k-points, bands at 4 k-points): 19 s on 4 vCPUs (Intel Xeon).", "Our DFT code, r²SCAN DFPT Γ-point phonons, permittivity and Born charges with their ground state (12 atoms, 160 k-points, further k-points of its own for the field's response): 6.1 min on 16 vCPUs (AMD EPYC).", "pydefect, finite-size charge corrections, 10 runs: 2 to 4 s each on 4 vCPUs, summing to 27 s.", "Its runs, timed or not, include those on the perfect crystal, and any on an element, but not those behind its hull of competing phases."]}}